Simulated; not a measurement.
{"property": "cleavage", "host": "TiSi2", "host_structure": "C40", "plane": "(0 1 -1 2)", "series": ["The cleavage of C40 TiSi2", "The cleavage of C40 crystals on (0 1 -1 2)"], "definition": "The work of separation is the energy to part the crystal at a cut, per unit area, and so is the sum of the two new faces' energies. The rigid one moves the two sides apart with no atom relaxed, and the traction is its slope with the opening. The cut is the one with the lowest relaxed work that was found in the plane's own cell, and the lowest work also counts any wider cell that was searched. Griffith's toughness is the stress intensity at which a sharp mode-I crack on this plane releases the lowest work, by anisotropic elasticity in plane strain. It is given as a range over the directions of the crack's front. It leaves out lattice trapping and plastic flow, so a ductile metal's real toughness is far higher. The z axis is the plane's normal, so a slab's upper face is (0 1 -1 2).", "method": "r²SCAN in VASP 6.6.1 (a patched build), on 54 atoms that are 15.3 Å thick, in a cell of 4.71 × 10.46 Å, with about 12.5 Å of vacuum once they're apart. The learned potential PET-MAD ranked 21 cuts of the plane's own cell, and searched the lowest for other forms, in 184 relaxations from shakes and bursts of heat. No wider cell was searched. r²SCAN then relaxed the starts that are listed, and every value and structure here is DFT's. No atom was added or removed, and a reconstruction of a longer period would be missed. Proposed forms in which a layer peels off were left out, since in a metastable crystal they begin another phase. So were clean faces on which the search's heat or hard shakes had put an atom on another element's site, or sunk one metal below another, which takes diffusion. The slab's middle, with 15 of its atoms, was held as in the crystal. The rest was relaxed on 12 k-points, and the energy is on 32 k-points, with Methfessel–Paxton smearing of 0.2 eV and, where its faces differ, a dipole correction. A relaxation had that only if the slab has a gap and its two vacuum levels differ by over 1 eV. The closed cell has the same points in the plane, and its cut was opened by lengthening its third vector, with fewer points along that as it opens, which can move the curve's tail by up to 3% of the work. All values are from plane waves to 600 eV and the PAW datasets Ti_sv_GW and Si. Stresses were corrected for the basis's Pulay stress. Moments, parallel on each face, were tried on any d elements among the atoms that lose bonds. A magnetic state is given if it's over 4 meV lower, so where moments are just setting in, a traction can be too high by a few per cent of the peak. PBEsol, RPBE and r²SCAN+rVV10 repeated the key energies, and the traction at r²SCAN's peak, as single points on its structures, strained to their own lattices, but for r²SCAN+rVV10, which is on r²SCAN's. The other functionals had the starting moments of r²SCAN's magnetic states, and tried no others. Bader's charges are from critic2. Neighbours are listed out to 3.11 Å, or to 1.22 times the nearest one's distance if that is more, and gaps are those on the k-mesh. There is no spin–orbit coupling, zero-point motion or temperature.", "known_errors": "The main method missed its check against published measurements, most of them taken from abstracts or at second hand: Griffith's toughness was off by 64% (1.3 MPa√m) at the median of 12 measured planes of metallic crystals, and too low in 9, as plastic flow adds to the real one, and the order was right in 60% of the pairs whose measurements differ by over 30%. The plane of lowest toughness was one that is seen to cleave most readily in 36 of 47 crystals. In a sample of planes, a finer k-mesh or a thicker slab moved the work by under 1%, but by 3% where a face reconstructs deeply. Single points in a second code, our DFT code, on the same structures gave most works within 2%, and all within about 4%. With dispersion a slab still attracts its images: twice the vacuum raised such functionals' works by up to 0.013 J/m², which is 3% of a layered crystal's. A harder search of the wider cells was then added wherever a wider form competes, except in metallic elements, but such a plane may have a still lower one. The traction is that of the cut of the lowest rigid work, and on the learned potential another cut's peak is over 10% lower in 4% of planes.", "doubts": ["Some of these results are doubtful; see the notes after them."], "rigid_work_of_separation_J_per_m2": {"r2SCAN": 4.59, "PBEsol": 4.97, "RPBE": 4.04, "r2SCAN+rVV10": 5.07}, "relaxed_work_of_separation_J_per_m2": {"r2SCAN": 3.96, "PBEsol": 4.52, "RPBE": 3.51, "r2SCAN+rVV10": 4.46}, "agreement_on_the_lowest_work": "The methods span 1.01 J/m², or 25% of their mean size.", "peak_traction_GPa": {"r2SCAN": 31.1, "PBEsol": 32.3, "RPBE": 28.2, "r2SCAN+rVV10": 32.0}, "agreement_on_the_traction": "The methods span 4.1 GPa, or 13% of their mean size.", "opening_at_the_peak_r2SCAN_ang": 0.6, "Griffith_toughness_r2SCAN_MPa_sqrt_m": [1.09, 1.13], "stiffness_along_the_normal_r2SCAN_GPa": 323, "cut": {"bonds_broken_in_the_cell": "4 Si–Si of 2.55 Å, 8 Ti–Si of 2.59 Å, 1 Si–Si of 2.63 Å, 4 Ti–Si of 2.70 Å, 4 Si–Si of 2.76 Å, 3 Ti–Si of 2.76 Å", "outermost_atoms": "1 Si on the upper face and 2 Si on the lower", "gap_between_its_atomic_planes_ang": 0.44, "bonds_broken_per_nm2": 48.7, "rigid_work_per_broken_bond_r2SCAN_eV": 0.59}, "perfect_crystal_r2SCAN": {"space_group": "P6_222 (180)", "conventional_cell_to_which_the_indices_refer": {"a_ang": 4.706, "c_ang": 6.559, "gamma": 120.0}, "atoms": [{"element": "Si", "neighbours_ang": "2 Si at 2.552, 2 Ti at 2.585, 1 Si at 2.633, 2 Ti at 2.697, 1 Ti at 2.759, 2 Si at 2.760", "bader_charge_e": -0.61}, {"element": "Ti", "neighbours_ang": "4 Si at 2.585, 4 Si at 2.697, 2 Si at 2.759", "bader_charge_e": 1.23}]}, "rigid_opening_r2SCAN": {"columns": ["opening_ang", "energy_J_per_m2", "traction_GPa", "largest_moment_muB"], "rows": ["0 | 0.0 | -0.16 | –", "0.15 | 0.129 | 16.0 | –", "0.3 | 0.447 | 25.5 | –", "0.45 | 0.869 | 30.0 | –", "0.6 | 1.332 | 31.1 | –", "0.8 | 1.943 | 29.3 | –", "1.05 | 2.619 | 24.5 | –", "1.4 | 3.335 | 16.6 | 0.53", "1.9 | 3.929 | 7.95 | 0.66", "2.6 | 4.289 | 3.24 | 0.73", "3.6 | 4.485 | 1.14 | 0.74", "apart | 4.591 | – | 0.74"]}, "starts_on_the_coarser_mesh_r2SCAN": [{"start": "the rigid cut", "cut": {"bonds_broken_in_the_cell": "4 Si–Si of 2.55 Å, 8 Ti–Si of 2.59 Å, 1 Si–Si of 2.63 Å, 4 Ti–Si of 2.70 Å, 4 Si–Si of 2.76 Å, 3 Ti–Si of 2.76 Å", "outermost_atoms": "1 Si on both faces", "shape": "the sides interlock by 1.26 Å"}, "work_J_per_m2": 4.25}, {"start": "the rigid cut", "work_J_per_m2": 3.96, "ended": "as the one given"}, {"start": "the potential's lowest", "cut": {"bonds_broken_in_the_cell": "4 Si–Si of 2.55 Å, 8 Ti–Si of 2.59 Å, 1 Si–Si of 2.63 Å, 4 Ti–Si of 2.70 Å, 4 Si–Si of 2.76 Å, 3 Ti–Si of 2.76 Å", "outermost_atoms": "1 Si on both faces", "shape": "the sides interlock by 1.26 Å"}, "work_J_per_m2": 3.98}, {"start": "the potential's lowest", "work_J_per_m2": 3.99}, {"start": "a shake of the best", "work_J_per_m2": 3.96}], "relaxed_slab_r2SCAN": {"work_function_eV": {"upper_face": 4.28, "lower_face": 4.58}, "outermost_atoms_of_the_upper_face": [{"element": "Si", "depth_ang": 0.0, "moved_outwards_ang": 0.17, "moved_sideways_ang": 0.72, "neighbours_ang": "1 Si at 2.417, 1 Si at 2.445, 1 Ti at 2.538, 1 Ti at 2.689, 1 Ti at 2.997", "bader_charge_e": -0.6}, {"element": "Si", "depth_ang": 0.24, "moved_outwards_ang": 0.31, "moved_sideways_ang": 1.66, "neighbours_ang": "1 Si at 2.322, 1 Si at 2.445, 2 Ti at 2.638, 1 Ti at 2.779", "bader_charge_e": -0.55}, {"element": "Ti", "depth_ang": 0.57, "moved_outwards_ang": 0.0, "moved_sideways_ang": 0.33, "neighbours_ang": "1 Si at 2.448, 2 Si at 2.519, 1 Si at 2.603, 1 Si at 2.964, 1 Ti at 2.992", "bader_charge_e": 1.11}, {"element": "Ti", "depth_ang": 1.08, "moved_outwards_ang": -0.08, "moved_sideways_ang": 0.12, "neighbours_ang": "1 Si at 2.538, 1 Si at 2.600, 1 Si at 2.631, 1 Si at 2.650, 1 Si at 2.689, 1 Si at 2.740, 1 Si at 2.765, 1 Si at 2.779, 1 Ti at 2.992, 1 Ti at 3.106", "bader_charge_e": 1.21}, {"element": "Si", "depth_ang": 1.12, "moved_outwards_ang": 0.32, "moved_sideways_ang": 0.69, "neighbours_ang": "1 Si at 2.373, 2 Ti at 2.519, 1 Ti at 2.684, 1 Si at 2.868, 1 Si at 3.027", "bader_charge_e": -0.72}], "outermost_atoms_of_the_lower_face": [{"element": "Si", "depth_ang": 0.0, "moved_outwards_ang": -0.09, "moved_sideways_ang": 0.25, "neighbours_ang": "1 Si at 2.440, 1 Si at 2.568, 1 Ti at 2.572, 1 Ti at 2.601, 1 Si at 2.609, 1 Ti at 2.784", "bader_charge_e": -0.57}, {"element": "Si", "depth_ang": 0.24, "moved_outwards_ang": 0.13, "moved_sideways_ang": 0.4, "neighbours_ang": "1 Si at 2.463, 1 Si at 2.474, 1 Ti at 2.579, 1 Ti at 2.596, 1 Si at 2.609, 1 Ti at 2.870, 1 Si at 2.968", "bader_charge_e": -0.46}, {"element": "Si", "depth_ang": 0.55, "moved_outwards_ang": 0.21, "moved_sideways_ang": 1.31, "neighbours_ang": "1 Si at 2.326, 1 Si at 2.463, 1 Ti at 2.583, 1 Ti at 2.601, 1 Si at 2.624, 1 Ti at 2.903, 1 Ti at 3.109", "bader_charge_e": -0.48}, {"element": "Si", "depth_ang": 0.62, "moved_outwards_ang": -0.68, "moved_sideways_ang": 1.09, "neighbours_ang": "2 Si at 2.321, 1 Si at 2.624, 1 Ti at 2.626, 1 Ti at 2.771, 1 Ti at 2.950", "bader_charge_e": -0.35}, {"element": "Ti", "depth_ang": 0.7, "moved_outwards_ang": 0.07, "moved_sideways_ang": 0.19, "neighbours_ang": "3 Si at 2.569, 2 Si at 2.686, 1 Si at 2.771, 1 Si at 2.784, 1 Si at 2.949", "bader_charge_e": 1.25}], "structure": {"cell_ang": [[4.706, 0.0, 0.0], [0.0, 10.463, 0.0], [0.0, 0.0, 27.4]], "atoms_ang": ["Si -0.920 0.294 6.346", "Si -2.400 7.103 6.962", "Si -4.622 2.689 6.590", "Si -5.889 4.780 6.895", "Ti 1.313 -0.774 7.046", "Ti -2.279 2.168 7.532", "Ti -3.526 4.955 7.968", "Si -1.041 -1.735 7.915", "Si 0.114 1.033 8.428", "Si 1.062 -3.059 8.894", "Si -1.075 3.893 9.043", "Si -2.322 -0.083 9.269", "Si -3.528 2.927 9.675", "Ti 3.511 -4.076 9.557", "Ti 0.029 -1.099 10.127", "Ti -1.139 1.829 10.521", "Si 1.156 -5.152 10.535", "Si 2.382 -2.167 10.914", "Si 3.562 -6.168 11.423", "Si 1.241 0.763 11.419", "Si 0.000 -3.269 11.825", "Si -1.213 -0.262 12.212", "Ti 5.883 -7.254 12.225", "Ti 2.353 -4.295 12.651", "Ti 1.177 -1.337 13.077", "Si 3.493 -8.328 13.090", "Si 4.706 -5.321 13.476", "Si 5.919 -9.354 13.915", "Si 3.566 -2.412 13.942", "Si 2.353 -6.445 14.381", "Si 1.140 -3.438 14.767", "Ti 8.236 -10.429 14.780", "Ti 4.706 -7.471 15.206", "Ti 3.530 -4.512 15.632", "Si 5.847 -11.504 15.645", "Si 7.038 -8.494 16.068", "Si 8.254 -12.520 16.420", "Si 5.925 -5.608 16.425", "Si 4.688 -9.589 16.997", "Si 3.519 -6.636 17.359", "Ti 10.589 -13.636 17.287", "Ti 7.038 -10.640 17.822", "Ti 5.905 -7.710 18.297", "Si 8.251 -14.698 18.161", "Si 9.376 -11.686 18.496", "Si 10.665 -15.689 18.806", "Si 8.292 -8.712 19.115", "Si 7.110 -12.854 19.285", "Si 5.798 -10.473 20.196", "Ti 12.993 -16.629 19.959", "Ti 9.530 -13.796 20.237", "Ti 8.156 -11.187 20.741", "Si 10.644 -16.202 21.071", "Si 11.967 -14.160 21.313"]}}, "notes_on_the_results": {"doubts": ["From either of two starts, a single point for PBEsol's value kept under half the moments of the state that it repeats, so it may be another magnetic state's.", "r²SCAN gave the host's atoms at the faces moments of up to 0.74 μB, though the crystal isn't a magnet. It tends to overstate metals' magnetism."]}, "run_times": ["r²SCAN relaxation of the crystal, in VASP (9 atoms): 406 s on 32 vCPUs (Intel Xeon).", "a search of cuts and their faces on the learned potential PET-MAD (54 atoms): 858 s on 16 vCPUs (AMD EPYC).", "r²SCAN relaxation of a slab, in VASP, 4 runs (54 atoms): 3,533 to 18,989 s each on 32 vCPUs (AMD EPYC, Intel Xeon).", "r²SCAN trial of moments, in VASP, 3 runs (54 atoms): 2,656 to 3,192 s each on 32 vCPUs (AMD EPYC).", "r²SCAN relaxation of a slab, from a shake, in VASP (54 atoms): 2,419 s on 32 vCPUs (AMD EPYC).", "r²SCAN single point of a slab, in VASP, 4 runs (54 atoms): 1,784 to 12,230 s each on 32 vCPUs (AMD EPYC, Intel Xeon).", "r²SCAN single point of the closed cell, in VASP (54 atoms): 1,675 s on 32 vCPUs (AMD EPYC).", "r²SCAN single point of a partly opened cut, in VASP, 10 runs (54 atoms): 2,196 to 17,486 s each on 32 vCPUs (AMD EPYC, Intel Xeon).", "PBEsol relaxation of the crystal, in VASP (9 atoms): 133 s on 32 vCPUs (AMD EPYC).", "PBEsol single point of the closed cell, in VASP (54 atoms): 1,024 s on 32 vCPUs (Intel Xeon).", "PBEsol single point of a slab, in VASP, 3 runs (54 atoms): 2,963 to 8,619 s each on 32 vCPUs (AMD EPYC, Intel Xeon).", "PBEsol single point of a partly opened cut, in VASP (54 atoms): 1,079 s on 32 vCPUs (AMD EPYC).", "RPBE relaxation of the crystal, in VASP (9 atoms): 125 s on 32 vCPUs (AMD EPYC).", "RPBE single point of the closed cell, in VASP (54 atoms): 1,047 s on 32 vCPUs (AMD EPYC).", "RPBE single point of a slab, in VASP, 3 runs (54 atoms): 1,867 to 6,627 s each on 32 vCPUs (AMD EPYC, Intel Xeon).", "RPBE single point of a partly opened cut, in VASP (54 atoms): 1,390 s on 32 vCPUs (AMD EPYC).", "r²SCAN+rVV10 single point of the closed cell, in VASP (54 atoms): 1,637 s on 32 vCPUs (Intel Xeon).", "r²SCAN+rVV10 single point of a slab, in VASP, 2 runs (54 atoms): 5,164 to 11,968 s each on 32 vCPUs (AMD EPYC).", "r²SCAN+rVV10 single point of a partly opened cut, in VASP (54 atoms): 3,490 s on 32 vCPUs (Intel Xeon).", "r²SCAN phonons and stiffness of the unstrained crystal, in VASP (36 atoms): 4,955 s on 32 vCPUs (AMD EPYC)."]}